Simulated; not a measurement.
{"formula": "Mn7Pd9", "space_group": "I4/mmm", "property": "vacancy", "of": {"defect": "Mn vacancy", "site": ["Mn", "2a", 0, 0, 0], "charge": 0}, "method": {"name": "r²SCAN supercell, relaxed in a fixed cell", "program": "dft", "known_error": "In 25 pure metals the vacancy's energy was 0.3 eV from the measured one on average and up to 1.1 eV off; no alloy or metallic compound was checked, and of magnetic compounds only two oxides, whose O vacancies were 0.3 and 0.9 eV too high."}, "notes": ["It is in a ferrimagnetic supercell of 64 atoms that repeats every 10.9 Å.", "In the compound the chemical potential of Mn is at most its element's, and wherever it is lower, the vacancy costs less by as much.", "An element's sites are numbered in the order in which the structure lists them.", "The remaining notes are on the crystal's structure and ground state.", "r²SCAN can give a metal moments that are too large, or that the real one lacks, and can choose the wrong order.", "r²SCAN's large moments on Mn made several metals' volumes over 5% too large in our tests."], "values": {"formation_energy_with_its_atom_put_in_its_element_eV": 2.24, "the_same_with_no_atom_moved_eV": 2.28, "element_as": "antiferromagnetic δ-Mn (space group Im-3m, lower in r²SCAN than its usual form)", "change_of_net_moment_muB": 4.6}, "structure": {"cell": {"a": 8.037, "c": 7.321}, "sites": [["Mn", "2a", 0, 0, 0], ["Mn", "4c", 0, 0.5, 0], ["Mn", "8h", 0.2589, 0.2589, 0], ["Pd", "2b", 0, 0, 0.5], ["Pd", "16n", 0, 0.2518, 0.2399]], "relaxed_in": "r²SCAN", "starting_structure": "a calculated one from the Materials Cloud three-dimensional crystals database, as copied in the data set Massive Atomic Diversity"}, "ground_state": {"method": "r²SCAN", "program": "dft", "energy_above_hull_meV_per_atom": 0, "magnetic_order": "ferrimagnetic"}, "notes_on_the_results": {"notes": ["Of the sites that DFT relaxed, the cheapest is Mn1.", "Relaxing moves the nearest atoms: 8 Pd by 0.04 Å inwards on average; 4 Mn by under 0.01 Å on average.", "A learned potential (PET-OMat) gave DFT its first guesses, and found no other low minimum by pushing the atoms around this vacancy. Also relaxed: Mn2, 0.11 eV higher (its largest move is Mn's 0.08 Å); Mn3, 0.22 eV higher (its largest move is Mn's 0.08 Å)."]}, "run_times": {"this_property": ["The learned potential PET-OMat, relaxations of a supercell with a vacancy (63 atoms, 3 defect positions): 60 s on 16 vCPUs (AMD EPYC).", "r²SCAN relaxation in a fixed cell, 4 runs (16 k-points, spin-polarised, 4 steps): from 46 s (64 atoms) to 94 s (63 atoms) on 16 vCPUs (AMD EPYC), summing to 4.5 min.", "r²SCAN single point, 6 runs (spin-polarised): from 16 s (16 atoms, 576 k-points) to 3.2 min (63 atoms, 144 k-points) on 16 vCPUs (AMD EPYC), summing to 8.1 min.", "r²SCAN single point (16 atoms, 4×4×4 k-mesh, spin-polarised): 10 s on 4 vCPUs (AMD EPYC).", "Together these used 3.6 vCPU-hours.", "Its runs, timed or not, include those on the perfect crystal, but not any shared ones behind its element's energy."]}}